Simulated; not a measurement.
{"formula": "La8Sb3As3", "space_group": "C2", "property": "relaxed structure and formation energy", "method": {"name": "r²SCAN+rVV10", "program": "dft", "known_error": "On compounds with a large volume per atom in our tests, it missed measured formation enthalpies by 0.06 eV per atom and volumes by 1.7% on average. Its competing phases and elements may have used any of our builds. Put on one zero, their energies agreed within 0.13 meV per atom in nine of ten, but about one magnetic run in fifty ended in another state."}, "notes": ["A learned potential took the relaxation's first steps, and DFT finished it. No distortion of lower symmetry was looked for, except any that an order of spins or orbitals brings, so the crystal may be unstable against one.", "The values with spin–orbit coupling rest on a further run, with no atom moved and the spins started along c. All the others leave it out.", "The hull is built from a list of measured and predicted phases of these elements, in the same method. Most of those were relaxed by a learned potential and then loosely by DFT, which in a few left the potential's cell as it was.", "The states at the Fermi level are averaged over about 0.1 eV.", "A label such as La1 counts that element's sites, in the structure's order.", "The formation energy is relative to double hcp La, rhombohedral Sb and grey As.", "Our list of phases has no other structure of this formula, so none was compared."], "caution": "Some of these results are doubtful; see the notes after them.", "values": {"formation_energy_eV_per_atom": -1.43, "energy_above_hull_meV_per_atom": 42, "cohesive_energy_eV_per_atom": 5.1, "band_gap_eV": 0.0, "states_at_fermi_level_per_eV_per_atom": 0.96, "unenhanced_sommerfeld_coefficient_mJ_per_K2_per_mol_of_atoms": 2.26, "density_g_per_cm3": 6.71, "volume_Å3_per_atom": 30.07, "magnetic_order": "ferromagnetic", "kind_of_order_is_decided_in_this_method": false, "net_moment_μB_per_formula_unit": 1.3, "formation_energy_with_spin_orbit_eV_per_atom": -1.432, "band_gap_with_spin_orbit_eV": 0.0, "states_at_fermi_level_with_spin_orbit_per_eV_per_atom": 0.96, "dimensions_of_bonding": 3, "is_polar": true, "nearest_neighbours_Å": {"La–As": 3.01, "La–Sb": 3.19}, "neighbours": {"La1": "3 As (1 at 3.04, 1 at 3.39 and 1 at 3.46 Å), 3 Sb (2 at 3.21 and 1 at 3.41 Å) and 3 La (1 at 3.50, 1 at 3.58 and 1 at 3.76 Å)", "La2": "3 As (1 at 3.03, 1 at 3.06 and 1 at 3.40 Å), 3 Sb (1 at 3.20, 1 at 3.45 and 1 at 3.46 Å) and 7 La at 3.50 to 4.25 Å", "La3": "3 As (1 at 3.03, 1 at 3.39 and 1 at 3.40 Å), 3 Sb (1 at 3.21, 1 at 3.23 and 1 at 3.46 Å) and 6 La at 3.38 to 4.21 Å", "La4": "3 As (1 at 3.01, 1 at 3.06 and 1 at 3.51 Å), 3 Sb (1 at 3.19, 1 at 3.39 and 1 at 3.46 Å) and 3 La (1 at 3.60, 1 at 3.73 and 1 at 3.86 Å)", "Sb1 and Sb2": "8 La at 3.19 to 3.46 Å", "As1 and As2": "8 La at 3.01 to 3.51 Å"}, "lowest_mixture_of_other_formulas": [{"formula": "LaAs", "space_group": "Fm-3m", "share_of_atoms": 0.429, "formation_energy_eV_per_atom": -1.834, "structure_is_from": "the Materials Project"}, {"formula": "La2Sb", "space_group": "I4/mmm", "share_of_atoms": 0.321, "formation_energy_eV_per_atom": -1.091, "structure_is_from": "the Materials Project"}, {"formula": "La4Sb3", "space_group": "I-43d", "share_of_atoms": 0.25, "formation_energy_eV_per_atom": -1.338, "structure_is_from": "the Materials Project"}], "energy_above_that_mixture_meV_per_atom": 42}, "structure": {"cell": {"a": 13.325, "b": 9.422, "c": 9.38, "beta": 134.36}, "sites": [["La", "4c", 0.0749, 0, 0.3993], ["La", "4c", 0.0791, 0.6231, 0.271], ["La", "4c", 0.1681, 0.3811, 0.7251], ["La", "4c", 0.187, 0.2344, 0.1276], ["Sb", "2a", 0, 0.9252, 0], ["Sb", "4c", 0.2455, 0.5601, 0.1143], ["As", "2b", 0, 0.694, 0.5], ["As", "4c", 0.1224, 0.3095, 0.3682]], "relaxed_in": "r²SCAN+rVV10", "before_relaxation": {"source": "a guess, made by putting other elements into another crystal's structure, and relaxing or resizing it with learned potentials", "space_group": "C2", "cell": {"a": 13.369, "b": 9.455, "c": 9.431, "beta": 134.54}, "sites": [["La", "4c", 0.0735, 0, 0.3945], ["La", "4c", 0.0766, 0.6277, 0.2693], ["La", "4c", 0.1707, 0.3838, 0.7319], ["La", "4c", 0.1864, 0.2405, 0.1281], ["Sb", "2a", 0, 0.9323, 0], ["Sb", "4c", 0.2469, 0.5636, 0.1188], ["As", "2b", 0, 0.6892, 0.5], ["As", "4c", 0.1251, 0.3121, 0.3747]]}}, "notes_on_the_results": {"notes": ["Through their 3 As, La1 and La4 each share edges with 3 La, and corners with 15 La (La–As–La 64 to 166°). Through its 3 As, La2 shares edges with 5 La, and corners with 11 La (La–As–La 80 to 163°). Through its 3 As, La3 shares a face with 1 La, edges with 2 La, and corners with 14 La (La–As–La 68 to 160°). That count leaves out Sb.", "The relaxed crystal is itself among the listed phases, one built by analogy with a form of La₈Bi₃Sb₃.", "The magnetic order is undecided, since the lowest states are too close to rank with confidence. DFT often gives a metal weak moments that the real one lacks, so this one's may not be real."]}, "run_times": {"relaxation_and_ground_state": ["The learned potential PET-MAD, first guess at the structure, which DFT may not use (14 atoms): 12 s on 4 vCPUs (AMD EPYC).", "r²SCAN+rVV10 single point (14 atoms, 3×3×3 k-mesh, spin-polarised): 59 s on 4 vCPUs (AMD EPYC).", "r²SCAN+rVV10 single point, 13 runs (14 atoms): from 14 s (105 k-points, light settings) to 2.6 min (105 k-points, spin-polarised, light settings) on 16 vCPUs (AMD EPYC), summing to 16 min.", "r²SCAN+rVV10 relaxation (14 atoms, 105 k-points, spin-polarised, 7 steps): 4.7 min on 16 vCPUs (AMD EPYC).", "r²SCAN+rVV10 single point with band energies (14 atoms, 6×6×6 k-mesh, bands at 171 k-points, spin-polarised): 2.9 min on 16 vCPUs (AMD EPYC).", "r²SCAN+rVV10 single point with density of states (14 atoms, 45 k-points, 360-point k-mesh for the density of states, spin-polarised): 61 s on 16 vCPUs (AMD EPYC).", "r²SCAN+rVV10+SOC single point with density of states (14 atoms, 45 k-points, 360-point k-mesh for the density of states): 5.3 min on 16 vCPUs (AMD EPYC).", "Together these used 8.1 vCPU-hours."]}}